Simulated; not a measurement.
{"formula": "Rb2KNpF8", "space_group": "I-4m2", "property": "relaxed structure and formation energy", "method": {"name": "r²SCAN", "program": "dft", "known_error": "On compounds of Pa to Cm in our tests, with or without rVV10, it missed over 50 measured formation enthalpies by 0.07 to 0.08 eV per atom and 147 volumes by 2.2% on average."}, "notes": ["A learned potential took the relaxation's first steps, and DFT finished it. No distortion of lower symmetry was looked for, except any that an order of spins or orbitals brings, so the crystal may be unstable against one.", "The values with spin–orbit coupling rest on a further run, with no atom moved and the spins started along c. All the others leave it out. With Pa to Cm we haven't tested the coupling's effect on the formation energy against measurement, and it can differ much between functionals and between programs.", "The hull is built from a list of measured and predicted phases of these elements, in the same method. Most of those were relaxed by a learned potential and then loosely by DFT, which in a few left the potential's cell as it was.", "In our tests the cohesive energies of Th to Cm missed by up to 1 eV per atom.", "A label such as Rb1 counts that element's sites, in the structure's order.", "The formation energy is relative to bcc Rb, bcc K, α-Np and F₂ molecules.", "Our list of phases has no other structure of this formula, so none was compared.", "A partly filled 5f shell has several states in r²SCAN, and a calculation can end in one that is up to 0.1 eV per atom above the lowest, with another gap and another ranking of the magnetic orders.", "The moments on neptunium are the spins alone, without the orbital moment, which opposes the spin and is usually as large or larger. The real moments on neptunium, and their order, may be quite different, or they may vanish.", "Neptunium has no stable isotope, so this crystal is radioactive.", "r²SCAN can choose the wrong magnetic order, or give one to a crystal that really has none."], "caution": "Some of these results are doubtful; see the notes after them.", "structure": {"cell": {"a": 6.121, "c": 11.806}, "sites": [["Rb", "2a", 0, 0, 0], ["Rb", "2c", 0, 0.5, 0.25], ["K", "2b", 0, 0, 0.5], ["Np", "2d", 0, 0.5, 0.75], ["F", "16j", 0.2039, 0.2914, 0.6424]], "relaxed_in": "r²SCAN", "before_relaxation": {"source": "a calculated one from the Alexandria database", "space_group": "I-4m2", "cell": {"a": 6.21, "c": 11.948}, "sites": [["Rb", "2a", 0, 0, 0], ["Rb", "2c", 0, 0.5, 0.25], ["K", "2b", 0, 0, 0.5], ["Np", "2d", 0, 0.5, 0.75], ["F", "16j", 0.2031, 0.2926, 0.643]]}}, "values": {"formation_energy_eV_per_atom": -3.392, "energy_above_hull_meV_per_atom": 3, "cohesive_energy_eV_per_atom": 4.54, "band_gap_eV": 0.91, "gap_is_direct": false, "least_direct_gap_eV": 0.93, "density_g_per_cm3": 4.5, "volume_Å3_per_atom": 18.43, "magnetic_order": "ferromagnetic", "kind_of_order_is_decided_in_this_method": false, "net_moment_μB_per_formula_unit": 2.0, "formation_energy_with_spin_orbit_eV_per_atom": -3.407, "band_gap_with_spin_orbit_eV": 0.84, "dimensions_of_bonding": 3, "is_polar": false, "nearest_neighbours_Å": {"Np–F": 2.19, "K–F": 2.75, "Rb–F": 2.78}, "neighbours": {"Rb1": "8 F at 2.78 Å [distorted RbF₈ cube]", "Rb2": "8 F at 2.84 Å [distorted RbF₈ cube]", "K": "8 F at 2.75 Å [distorted KF₈ cube]", "Np": "8 F at 2.19 Å [NpF₈ cube]", "F": "1 Np at 2.19 Å, 1 K at 2.75 Å and 2 Rb at 2.78 and 2.84 Å"}, "lowest_mixture_of_other_formulas": [{"formula": "Rb3NpF8", "space_group": "I4/mmm", "share_of_atoms": 0.667, "formation_energy_eV_per_atom": -3.388, "structure_is_from": "Alexandria"}, {"formula": "K3NpF8", "space_group": "I4/mmm", "share_of_atoms": 0.333, "formation_energy_eV_per_atom": -3.41, "structure_is_from": "OQMD"}], "energy_above_that_mixture_meV_per_atom": 3}, "notes_on_the_results": {"notes": ["The lowest orders that were compared lie within 1 meV per magnetic atom of each other, so in this method the crystal would order only below about 10 K, if at all, unless other pairs of spins couple more strongly.", "The magnetic order is undecided, since the lowest states are too close to rank with confidence.", "The band gap is indirect, from Γ to the zone-boundary point k = (0.5, 0, 0.5). Both edges of the gap belong to the majority spin. The least direct gap within one spin lies at a point near k = (0.35, 0, 1). r²SCAN puts the filled 5f levels of neptunium too high and the empty ones too low, so the real gap may be much wider than r²SCAN's, as it was by 1.5 to 2 eV in our tests of three dioxides. Here k is in the reciprocal axes of the conventional cell."]}, "run_times": {"relaxation_and_ground_state": ["The learned potential PET-OMat, first guess at the structure, which DFT may not use (12 atoms): 8 s on 4 vCPUs (AMD EPYC).", "r²SCAN single point, 10 runs: from 20 s (12 atoms, 5×5×5 k-mesh, light settings) to 3.0 min (24 atoms, 36 k-points, spin-polarised, light settings) on 4 vCPUs (Intel Xeon), summing to 11 min.", "r²SCAN single point, 17 runs (spin-polarised): from 17 s (12 atoms, 4×4×4 k-mesh, light settings) to 2.9 min (24 atoms, 36 k-points, light settings) on 16 vCPUs (Intel Xeon), summing to 17 min.", "r²SCAN relaxation, 4 runs (spin-polarised): from 34 s (12 atoms, 200 k-points, 2 steps) to 2.6 min (12 atoms, 96 k-points, 11 steps) on 16 vCPUs (Intel Xeon), summing to 6.0 min.", "r²SCAN single point with band energies, 2 runs (12 atoms, 200 k-points, spin-polarised): 36 s (bands at 34 k-points) and 59 s (bands at 115 k-points) on 16 vCPUs (Intel Xeon).", "r²SCAN single point with band energies (12 atoms, 72 k-points, bands at 14 k-points, spin-polarised): 1.9 min on 4 vCPUs (Intel Xeon).", "r²SCAN+SOC single point with band energies (12 atoms, 72 k-points, bands at 14 k-points): 76 s on 16 vCPUs (Intel Xeon).", "Together these used 7.8 vCPU-hours."]}}